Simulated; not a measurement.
{"formula": "TiRh4Zn2Ge", "space_group": "P4/mmm", "property": "Bader charges", "method": {"name": "r²SCAN, with Bader's analysis of the density", "program": "our DFT code", "known_error": "In our tests on over 100 crystals, our DFT code's and VASP's mean charges of an element differed by 0.01 e in the median, and by about 0.3 e at most, in perchlorates, where our DFT code's match a calculation with all the electrons."}, "notes": ["Sites are numbered by element in the order of the structure's list, and are given only where an element's atoms differ by 0.05 e or more.", "A Bader charge is not an oxidation state: in a salt it's usually smaller, and in an alloy it also counts how the atoms share the space.", "Our own script averages the atoms' charges, and gives any maximum of the density on a bond between two like atoms of a non-metal or metalloid to those atoms.", "Electrons between the atoms, as in an electride, count as an atom's unless the density has a maximum there."], "structure": {"cell": {"a": 4.215, "c": 6.121}, "sites": [["Ti", "1a", 0, 0, 0], ["Rh", "4i", 0, 0.5, 0.2572], ["Zn", "1b", 0, 0, 0.5], ["Zn", "1c", 0.5, 0.5, 0], ["Ge", "1d", 0.5, 0.5, 0.5]], "relaxed_in": "r²SCAN", "starting_structure": "a calculated one from the Open Quantum Materials Database"}, "values": {"mean_charges_e": {"Ti": 1.55, "Rh": -0.7, "Zn": 0.41, "Ge": 0.42}, "charges_of_unlike_sites_e": {"Zn1": 0.48, "Zn2": 0.34}, "mean_basin_volumes_Å3": {"Ti": 9.0, "Rh": 16.6, "Zn": 10.6, "Ge": 12.3}}, "ground_state": {"method": "r²SCAN", "program": "our DFT code", "energy_above_hull_meV_per_atom": 0, "magnetic_order": "none"}, "run_times": {"this_property": ["Our DFT code, r²SCAN single point with Bader charges (8 atoms, 810 k-points): 23 s on 4 vCPUs (AMD EPYC)."]}}